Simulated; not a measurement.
{"formula": "AuAl5Te8", "space_group": "P-42m", "property": "large polarons", "method": {"name": "r²SCAN+rVV10, by Fröhlich's model and Feynman's solution of it, from the band masses, the Born charges and the vibrations at Γ, with the response to a field in r²SCAN", "program": "dft", "known_error": "In our tests on six simple semiconductors and halides, the electrons' coupling lay within 20% of the value that follows from measurements in five (listed by Devreese, arXiv:cond-mat/0004497) and was half of it in CuCl (whose measured phonon we took from memory), and holes, edges of d or f bands and compounds of Pb, Bi or Po weren't tested."}, "notes": ["Spin–orbit coupling is left out. Where an edge is made of the levels of Au or Te, other than s levels, it can change that carrier's mass severalfold, and the other values change with the mass.", "Masses are in electron masses, at the polar phonons' energy from each band edge, and α is the Fröhlich coupling. The model leaves out short-range forces, which can trap a carrier whatever its α.", "The remaining notes are on the crystal's structure and ground state.", "Without spin–orbit coupling, a narrow gap in r²SCAN+rVV10 of a compound of Sb, Te, Hg or Tl can be too wide as well as too narrow."], "caution": "Some of these results are doubtful; see the notes after them.", "structure": {"cell": {"a": 5.936, "c": 12.207}, "sites": [["Au", "1a", 0, 0, 0], ["Al", "1b", 0.5, 0.5, 0.5], ["Al", "4m", 0, 0.5, 0.2493], ["Te", "4n", 0.2324, 0.2324, 0.3861], ["Te", "4n", 0.2703, 0.2703, 0.8759]], "relaxed_in": "r²SCAN+rVV10", "starting_structure": "a guess, made by putting other elements into a structure that a learned potential had relaxed, and scaling its cell"}, "values": {"electron_frohlich_coupling": 0.416, "electron_polaron_binding_meV": 12, "electron_polaron_mass_m_e": 0.44, "hole_frohlich_coupling": 0.727, "hole_polaron_binding_meV": 20, "hole_polaron_mass_m_e": 0.84, "mean_longitudinal_polar_phonon_meV": 28}, "ground_state": {"method": "r²SCAN+rVV10", "program": "dft", "energy_above_hull_meV_per_atom": 17, "magnetic_order": "none"}, "notes_on_the_results": {"notes": ["ε∞ is 8.04 and ε₀ is 10.5, and 1/ε∞ − 1/ε₀, as a mean over directions, is 0.0289. The longitudinal polar modes that screen most lie between 8 and 45 meV. One mean stands for them only roughly.", "Electrons, at Γ: the conductivity mass is 0.41, and α uses ⟨√m⟩² = 0.37, over 2 bands. Summed over the polar modes, α is 0.42, and with a mean phonon of 28 meV the length √(ħ/2mω) is 19.2 Å. The polaron is bound by 11.6 meV, and its mass is 0.44. Another valley at M, 0.07 eV further from the gap, is left out.", "Holes, at A: the conductivity mass is 0.74, and α uses ⟨√m⟩² = 1.1, over 2 bands. Summed over the polar modes, α is 0.73, and with a mean phonon of 27 meV the length √(ħ/2mω) is 11.2 Å. The polaron is bound by 20.0 meV, and its mass is 0.84. By direction and band, the masses run from about 0.23 to 7.7 or more, so one mass stands for them only roughly.", "Each band within 0.12 eV of an edge is calculated out to 0.4 Å⁻¹ from it, and interpolated smoothly between the calculated directions. The conductivity mass is from the carriers' mean squared speed in those bands, by Boltzmann's weights. Their kT is set to two fifths of the phonons' energy, so that a parabolic band's current would be carried at that energy.", "For the coupling and the range of masses, a band is taken as a parabola in each direction, which understates α and the polaron's mass where it flattens further out. Where it doesn't reach the phonons' energy, the parabola is fitted where it comes nearest to that, and is rough. In the coupling, a split-off band counts by its Boltzmann factor at 300 K, or is left out if it's over 0.04 eV away and flat in some direction. A polaron's mass is the conductivity mass times the factor that Feynman's whole solution gives for the ellipsoid that best fits its band.", "With so narrow a calculated gap, ε∞ and a light band's mass can be far off, and the polarons' values with them."]}, "run_times": {"this_property": ["r²SCAN+rVV10 finite-difference Γ-point phonons with their ground state (14 atoms, 64 k-points): 3.3 min on 16 vCPUs (Intel Xeon).", "r²SCAN DFPT permittivity and Born charges with their ground state (14 atoms, 64 k-points, further k-points of its own for the field's response): 43 s on 16 vCPUs (AMD EPYC).", "r²SCAN+rVV10 single point with band energies, 2 runs (14 atoms, 32 k-points, bands at 49 k-points): 20 to 25 s each on 16 vCPUs (Intel Xeon).", "r²SCAN+rVV10 single point with band energies, 2 runs (14 atoms, 32 k-points, bands at 3 k-points): 30 to 32 s each on 4 vCPUs (Intel Xeon).", "Together these used 80 vCPU-minutes."]}}